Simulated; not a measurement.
{"property": "binding of a point defect to a dislocation", "host": "CdTe", "host_structure": "zinc-blende", "dislocation": "Frank partial of interstitial type", "burgers_vector": "1/3⟨111⟩, 3.79 Å long", "line": "⟨110⟩", "fault_plane": "{111}", "core": "Te core", "form": "a bonding that the learned potential proposed", "defect": "interstitial Na", "series": ["Interstitials at the Frank partial of interstitial type (Te core) in CdTe, by defect", "Interstitial Na at the dislocations of CdTe, by dislocation"], "definition": "The defect's energy in the perfect crystal less that at its best place found at the core, each over the same cell without it, so that a positive value means attraction. The defect is defined by the atoms added and removed, and may take any shape. The main value has the Fermi level at the middle of each method's own gap, and on each side the charge that HSE06 makes stable there, among those found. The cores' own bands keep their filling.", "cell": "A periodic cell of 624 atoms, 18.5 Å long along the line, has two straight dislocations of opposite sign, joined by a ribbon of extrinsic stacking fault. Each lies 24 Å from the nearest other, and the cell was strained to cancel its mean stress, except along the line. The two cores are chemically unlike, and can carry opposite charges, which shifts each one's electrostatic potential. One dislocation takes the defect.", "method": "Plane-wave PAW DFT in our DFT code, at 0 K, with no vibrations or spin–orbit coupling. Every run has a cutoff of 330 eV (the middle of its fade, and below the program's default for many elements), with our DFT code's larger frozen core for Cd and Te, and Gaussian smearing of 0.01 eV. r²SCAN relaxed the structures, at its own lattice. The values in HSE06 and a dielectric-dependent r²SCAN hybrid (13.3% exact exchange, which is 1/ε∞ in r²SCAN) are single points on those. Each supercell's energy follows our DFT code's search for lower electronic states, magnetic ones included. The reference is a perfect supercell of 576 atoms with the same length along the line. Forces are under 0.02 eV/Å, at the k-point (¼, ¼, ¼). Charged cells have Kumagai and Oba's correction, with r²SCAN's static permittivity (a mean of 10.7), and the two cells are aligned by the potential at the atoms farthest from the cores. A charge counts only where our own test finds its carriers bound to the defect, and not spread through the cell or along a core. A carrier that only a hybrid's own relaxation would trap is missed.", "search": "At the core the learned potential PET-MAD made 96 relaxations, from unlike hollows and other places and from random leaps. At each charge of the main search another learned potential relaxed 76 starts. In 128 more in all, the interstitial had changed places with a near atom. DFT relaxed 30 structures: the lowest of those, and at other charges its own lowest and some with a bond opened. The perfect crystal was searched likewise, with 6 in DFT.", "known_errors": "This kind of calculation missed its small check against measurements. In Si, r²SCAN binds neutral O 44% and neutral B 90% more strongly than measured, and neutral Au 53% more weakly, though measurements average over sites. A weaker check of sites, mostly against images of nitride alloys, passed with 9 of 10: in eight cases in GaN, AlN and diamond (four from one experiment) r²SCAN puts the solute on the observed side of the core, as its size alone would, and in GaN it picks the dislocation that gathers more Al, but not the one that gathers more Mg. Binding energies in other hosts, and the charge levels, are unchecked. In 15 repeats, a cell with 1.8 times the atoms changed r²SCAN's binding by 0.025 eV (3%) on average, and by up to 0.08 eV (20%) for a charged dopant in GaAs. In 5, a longer line changed it by 0.016 eV (1%) on average. In 29 random cases, two searches from different seeds, one twice as wide and neither with exchanges of atoms, gave main values within 0.05 eV in 25. For a vacancy and an interstitial in SiC they differed by 0.6 and 0.7 eV (19 and 66%). In 6 cases the energy at some charge differed by over 0.1 eV, so the other charges and the levels are less sure. On 67 bindings in 14 semiconductors, r²SCAN in VASP differed by 0.024 eV (2%) on average, and at most by 0.18 eV (43%), for Cu in InP. That leaves out five in which VASP ended in another spin state, and those in which it gave no value. In 58 tests of r²SCAN, PBEsol and RPBE on small cells, these settings gave forces within 0.5% of those at 600 eV with the default cores.", "doubts": ["A charged defect's binding here includes the electrostatic potential of a charged line, which depends on the distance to the other core, and in a real crystal on its screening.", "Some of these results are doubtful; see the notes after them."], "charge": {"at_the_core": 1, "in_the_perfect_crystal": 1}, "binding_energy_eV": {"r²SCAN": 0.88, "HSE06": 0.92, "dielectric-dependent r²SCAN hybrid": 0.94}, "agreement": "All find attraction. They span 0.06 eV, or 7% of their mean size.", "by_charge": {"+3": {"r²SCAN at the core": "changes the other dislocation's bonds, probably by passing carriers to it", "r²SCAN in the perfect crystal": "leaves holes in a band"}, "+1": {"r²SCAN at the core": "4 Te + 1 Cd at 3.11–3.77 Å, 0.0 μB", "r²SCAN in the perfect crystal": "4 Cd + 6 Te at 3.07–3.25 Å, 0.0 μB", "binding_eV": {"r²SCAN": 0.88, "HSE06": 0.92}}, "0": {"r²SCAN at the core": "5 Te + 1 Cd at 3.17–3.45 Å, 1.0 μB", "r²SCAN in the perfect crystal": "leaves electrons in a band"}, "−1": {"r²SCAN at the core": "5 Te + 1 Cd at 3.07–3.46 Å, 0.0 μB", "r²SCAN in the perfect crystal": "leaves electrons in a band"}, "−3": {"r²SCAN at the core": "leaves electrons in a band", "r²SCAN in the perfect crystal": "not calculated"}}, "charge_levels": {"about": "Transitions between the charges that count, in eV above the perfect crystal's valence edge, so with no shallow, hydrogen-like ones. HSE06 has only the charges that r²SCAN makes stable in or near its gap, at the core or in the crystal. The core's are given only within the window in which the clean core stays neutral, as judged by the clean array's bands and by opening or forming a bond to trap two carriers, with like trials of one.", "r²SCAN": {"crystal's_gap": 1.17, "in_the_perfect_crystal": "none found", "window": [0.27, 1.13], "at_the_core": {"+1/−1": 0.75}, "binding_eV_with_the_Fermi_level_at_the_window's_ends": [0.88, 1.64]}, "HSE06": {"crystal's_gap": 1.52, "in_the_perfect_crystal": "none found", "window": [0.33, 1.44], "at_the_core": {"+1/−1": 1.0}, "binding_eV_with_the_Fermi_level_at_the_window's_ends": [0.92, 1.79]}}, "by_place": {"about": "r²SCAN's binding at each unlike place that it relaxed, with the charge +1 there and in the perfect crystal. ", "columns": ["x from the core's middle (Å)", "y", "the clean site's volume (% over the crystal's)", "nearest atoms", "binding (eV)"], "rows": [[0.3, 0.0, 6.9, "4 Te + 1 Cd at 3.11–3.77 Å", 0.88], [2.2, 0.5, 10.0, "6 Te + 3 Cd at 3.16–3.89 Å", 0.35], [-0.9, -0.6, 9.4, "4 Te + 1 Cd at 3.03–3.41 Å", 0.34], [-1.1, -0.5, 9.4, "4 Te + 2 Cd at 3.10–3.83 Å", 0.27], [1.6, 0.3, 10.7, "4 Te + 2 Cd at 3.13–3.60 Å", 0.15], [-2.5, -3.3, -2.4, "5 Te + 5 Cd at 3.07–3.73 Å", -0.14], [-3.1, -4.3, -3.0, "6 Te + 6 Cd at 3.05–3.74 Å", -0.33]]}, "structures_in_r²SCAN": {"about": "Of the main states. Atoms are given in Å from the guest, with z along the line, and at the core y normal to {111}. The crystal's nearest neighbours are 2.84 Å apart. An interstitial's clean site is the six nearest atoms of the clean cell. A Löwdin charge depends on its basis, and suits only a comparison of the two places.", "clean_core": {"period_ang": 9.27, "in_9.27_ang_of_line": {"rings_of_3_4_5_or_7_atoms": {"4": 1, "5": 2, "7": 1}, "atoms_without_their_four_usual_neighbours": {"Cd bonded to 3 Te": 1, "Te bonded to 1 Cd and 2 Te": 1, "Te bonded to 2 Cd and 1 Te": 1, "Te bonded to 3 Cd": 3, "Te bonded to 3 Cd and 1 Te": 1}}, "shortest_and_longest_bonds_ang": {"Cd–Te": [2.69, 3.06], "Te–Te": [2.75, 2.81]}, "least_and_greatest_bond_angle_deg": [78, 152]}, "at_the_core": {"ang_from_the_core's_middle": 0.3, "side": "level with its middle", "clean_site's_Voronoi_volume_percent_over_the_crystal's": 6.9, "electron's_potential_energy_at_the_clean_site_over_the_far_atoms'_eV": -0.13, "nearest_atoms": "4 Te + 1 Cd at 3.11–3.77 Å", "host_atoms_that_moved_over_0.3_bonds": 3, "Lowdin_charge_e": 0.64, "moment_added_to_the_cell_muB": 0.0, "charge_correction_eV": 0.06, "atoms": ["Na 0.00 0.00 0.00", "Te 1.86 -1.74 1.78", "Te 0.07 3.22 -0.17", "Te -2.01 -2.54 0.35", "Te 1.58 -1.61 -2.42", "Cd -1.45 -2.63 -2.28", "Te -0.98 1.15 3.79", "Cd 0.75 -1.34 4.24", "Cd -3.63 1.61 2.36", "Te -4.64 0.73 -0.18", "Cd 2.86 3.78 -0.15", "Cd 4.35 -0.44 2.16", "Cd -3.73 1.57 -2.77", "Cd 4.26 -0.40 -2.47", "Te -1.24 1.26 -4.64"]}, "in_the_perfect_crystal": {"nearest_atoms": "4 Cd + 6 Te at 3.07–3.25 Å", "host_atoms_that_moved_over_0.3_bonds": 0, "Lowdin_charge_e": 0.57, "moment_added_to_the_cell_muB": 0.0, "charge_correction_eV": 0.06, "atoms": ["Na 0.00 0.00 0.00", "Cd 1.45 -1.03 2.51", "Cd -2.90 -1.03 0.00", "Cd 1.45 -1.03 -2.51", "Cd 0.00 3.08 0.00", "Te -2.65 1.87 0.00", "Te -1.32 -1.88 2.29", "Te 1.33 1.87 2.29", "Te -1.32 -1.88 -2.30", "Te 1.33 1.87 -2.30", "Te 2.65 -1.87 0.00"]}}, "notes_on_the_results": {"doubts": ["With the guest taken out again, the dislocation relaxed up to 0.31 eV below the clean cell in r²SCAN. In every method such a fall is taken off the binding of each state whose core has changed in that way, which for the main one is 0.31 eV in r²SCAN, 0.23 eV in HSE06 and 0.22 eV in the dielectric-dependent r²SCAN hybrid. A state that is only about halfway there is unsure by the whole fall, and a level includes any difference between its two charges' falls."]}, "run_times": ["r²SCAN relaxation of the host alone in the dipole's cell, with a search for lower electronic states, in our DFT code (624 atoms): 90 s on one H100.", "a search of a defect's sites and shapes, with the learned potential PET-MAD, 2 runs (576 to 624 atoms): 139 to 698 s each on 16 vCPUs (AMD EPYC, Intel Xeon).", "r²SCAN relaxation of the defect in the dipole's cell, with a search for lower electronic states, in our DFT code, 30 runs (625 atoms): 94 to 1,209 s each on one H100.", "relaxations with a learned potential, and not DFT, 12 runs (577 to 625 atoms): 4 to 25 s each on one shared H100.", "r²SCAN relaxation of the host after the guest has left, in the dipole's cell, with a search for lower electronic states, in our DFT code, 3 runs (624 atoms): 97 to 197 s each on one H100.", "HSE06 single point of the defect in the dipole's cell, with a search for lower electronic states, in our DFT code, 2 runs (625 atoms): 196 to 206 s each on one H100.", "HSE06 single point of the host alone in the dipole's cell, with a search for lower electronic states, in our DFT code (624 atoms): 216 s on one H100.", "HSE06 single point of the host after the guest has left, in the dipole's cell, with a search for lower electronic states, in our DFT code (624 atoms): 193 s on one H100.", "r²SCAN relaxation of carriers that the clean core traps, in the dipole's cell, with a search for lower electronic states, in our DFT code, 10 runs (624 atoms): 137 to 560 s each on one H100.", "HSE06 single point of carriers that the clean core traps, in the dipole's cell, with a search for lower electronic states, in our DFT code, 3 runs (624 atoms): 194 to 217 s each on one H100.", "dielectric-dependent r²SCAN hybrid single point of the defect in the dipole's cell, with a search for lower electronic states, in our DFT code (625 atoms): 299 s on one H100.", "dielectric-dependent r²SCAN hybrid single point of the host alone in the dipole's cell, with a search for lower electronic states, in our DFT code (624 atoms): 301 s on one H100.", "dielectric-dependent r²SCAN hybrid single point of the host after the guest has left, in the dipole's cell, with a search for lower electronic states, in our DFT code (624 atoms): 306 s on one H100.", "r²SCAN relaxation of the host alone in the perfect supercell, with a search for lower electronic states, in our DFT code (576 atoms): 61 s on one H100.", "r²SCAN relaxation of the defect in the perfect supercell, with a search for lower electronic states, in our DFT code, 6 runs (577 atoms): 67 to 79 s each on one H100.", "HSE06 single point of the defect in the perfect supercell, with a search for lower electronic states, in our DFT code (577 atoms): 163 s on one H100.", "HSE06 single point of the host alone in the perfect supercell, with a search for lower electronic states, in our DFT code (576 atoms): 135 s on one H200.", "dielectric-dependent r²SCAN hybrid single point of the defect in the perfect supercell, with a search for lower electronic states, in our DFT code (577 atoms): 231 s on one H100.", "dielectric-dependent r²SCAN hybrid single point of the host alone in the perfect supercell, with a search for lower electronic states, in our DFT code (576 atoms): 201 s on one H200."]}